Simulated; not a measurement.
{"formula": "KZn3(CO3)4", "space_group": "R32", "property": "electric field gradients and quadrupole couplings", "method": {"name": "r²SCAN", "program": "dft", "known_error": "In our tests on 74 crystals, none a known magnet or with a U, 83 quadrupole couplings lay typically 10% from the measured ones, but small ones can be far off, and in four salts with nearly degenerate d orbitals Fe's Mössbauer splittings were mostly 1.6 to 3 times too large."}, "notes": ["The gradients are for atoms at rest. Vzz is the tensor's principal value of largest size. A coupling is the size of eQVzz/h, for the isotope's tabulated quadrupole moment Q (Stone, IAEA, INDC(NDS)-0833, 2021). A site's number counts its element's sites in the structure's order.", "The gradients are those of the magnetic state, whose order, uneven filling of the orbitals or slight distortion can give a site a gradient or an asymmetry that the structure's symmetry forbids. Where it makes a site's atoms differ, the largest is given. An NQR line leaves out the hyperfine field of that order, which would split it.", "The remaining notes are on the crystal's structure and ground state.", "Without a U, r²SCAN can turn an insulating oxide or halide with moments into a metal.", "r²SCAN can give a metal moments that are too large, or that the real one lacks, and can choose the wrong order."], "caution": "Some of these results are doubtful; see the notes after them.", "values": {"sites": {"K": {"Vzz_1e21_V_per_m2": -2.75, "asymmetry": 0.0, "isotope": "39K", "quadrupole_coupling_size_MHz": 4.0, "highest_NQR_line_MHz": 2.0}, "Zn": {"Vzz_1e21_V_per_m2": 1.98, "asymmetry": 0.2, "Vzz_axis": "at 78° to its shortest bond (to O)", "isotope": "67Zn", "quadrupole_coupling_size_MHz": 5.85, "highest_NQR_line_MHz": 1.74}, "C1": {"Vzz_1e21_V_per_m2": 2.91, "asymmetry": 0.0}, "C2": {"Vzz_1e21_V_per_m2": 2.73, "asymmetry": 0.17}, "O1": {"Vzz_1e21_V_per_m2": 11.5, "asymmetry": 0.56, "isotope": "17O", "quadrupole_coupling_size_MHz": 7.13, "highest_NQR_line_MHz": 2.03}, "O2": {"Vzz_1e21_V_per_m2": 11.5, "asymmetry": 0.84, "isotope": "17O", "quadrupole_coupling_size_MHz": 7.11, "highest_NQR_line_MHz": 1.93}, "O3": {"Vzz_1e21_V_per_m2": 12.0, "asymmetry": 0.66, "isotope": "17O", "quadrupole_coupling_size_MHz": 7.45, "highest_NQR_line_MHz": 2.09}}}, "structure": {"cell": {"a": 9.552, "c": 8.119}, "sites": [["K", "3a", 0, 0, 0], ["Zn", "9d", 0.5425, 0, 0], ["C", "3b", 0, 0, 0.5], ["C", "9e", 0.4567, 0, 0.5], ["O", "9e", 0.5933, 0, 0.5], ["O", "9e", 0.8656, 0, 0.5], ["O", "18f", 0.0042, 0.2074, 0.2041]], "relaxed_in": "r²SCAN", "starting_structure": "a calculated one from the Alexandria database"}, "ground_state": {"method": "r²SCAN", "program": "dft", "energy_above_hull_meV_per_atom": 62, "magnetic_order": "ferromagnetic", "kind_of_order_is_decided_in_this_method": false}, "notes_on_the_results": {"notes": ["At K, C1, C2, O1, O2 and O3, a coarser mesh of k-points may change the gradient by up to a quarter, or by 0.04 × 10²¹ V/m² where it is small.", "Where the asymmetry is near 1, Vzz's sign and axis say little.", "The remaining notes are on the crystal's structure and ground state.", "The magnetic order is undecided, since the lowest states are too close to rank with confidence.", "The ground state's Fermi level lies about 0.2 eV below a gap of about 4.8 eV, with 1 hole between them for every 20 atoms. A functional without exact exchange, or a high symmetry, can spread out a carrier that the real crystal traps."]}, "run_times": {"this_property": ["r²SCAN single point with electric field gradients, 2 runs (20 atoms, spin-polarised): 65 s (448 k-points) and 2.1 min (1,152 k-points) on 16 vCPUs (Intel Xeon)."]}}